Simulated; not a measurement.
{"formula": "LaCu13", "space_group": "Fm-3c", "property": "orbital make-up of the electronic states", "method": {"name": "r²SCAN, with Löwdin's projections of the states", "program": "our DFT code", "known_error": "In our tests on 61 crystals, our DFT code and VASP agreed within 0.05 eV on a centre and 1 point on a share nine times in ten, but another choice of orbitals often changes a share by 10 to 60% of itself, and typically moves a centre by 0.1 eV, or by 0.3 for an early metal's d and 0.7 for a metal's p."}, "notes": ["Our DFT code projects the states on free atoms' orbitals, made orthogonal by Löwdin's method, and our own script averages over energy, so counts and shares are approximate.", "A shell's centre is the mean energy of the middle 80% of its filled states, over all its element's atoms, and its marks are the means around their 10% and 90% points. Its count includes its share of the bonds, so a formally empty shell has one too.", "Energies are from the Fermi level, and states are counted down to −12 eV, or −17 for La 5d. A shell may have gaps between its marks, so its centre is a mean and needn't be a level. Weight in a distant band can pull a mark far out, and the centre too.", "Densities of states are of both spins, and are converged to about 5%, except beside narrow peaks and in dips. Those at the Fermi level are averaged over about 0.1 eV, so beside a steep edge they take in its tail.", "The d shell of La is wide enough to take in part of the neighbours' states, so its weight in the filled states and at the Fermi level can be too high.", "The f shell of La is empty in the free atom, so its count is mixed in from other states, and its weight in the filled states and at the Fermi level depends much on the projection."], "caution": "Some of these results are doubtful; see the notes after them.", "values": {"filled_shells": {"La 5d": {"electrons_per_atom": 2.3, "centre_eV": -2.81, "lower_mark_eV": -5.7, "upper_mark_eV": -0.3}, "La 4f": {"electrons_per_atom": 0.2, "centre_eV": -2.1, "lower_mark_eV": -4.4, "upper_mark_eV": -0.2}, "Cu 3d": {"electrons_per_atom": 9.8, "centre_eV": -3.13, "lower_mark_eV": -4.6, "upper_mark_eV": -1.9}}, "states_at_the_fermi_level_per_eV_per_atom": 0.32, "mean_states_per_eV_per_atom_in_ranges_from_the_fermi_level": {"−1.5 to 0 eV": 0.35, "−0.3 to 0 eV": 0.34, "0 to 0.3 eV": 0.37, "0 to 1.5 eV": 0.47}, "shares_at_the_fermi_level_percent": {"Cu 3d": 26, "La 5d": 17, "La 4f": 2, "the rest": 55}, "states_at_the_fermi_level_per_eV_per_atom_of_its_element": {"La 5d": 0.76, "La 4f": 0.1, "Cu 3d": 0.087}}, "structure": {"cell": {"a": 11.477}, "sites": [["La", "8a", 0.25, 0.25, 0.25], ["Cu", "8b", 0, 0, 0], ["Cu", "96i", 0, 0.1162, 0.1797]], "relaxed_in": "r²SCAN", "starting_structure": "a calculated one from the Materials Project"}, "ground_state": {"method": "r²SCAN", "program": "our DFT code", "energy_above_hull_meV_per_atom": 0, "magnetic_order": "none"}, "notes_on_the_results": {"notes": ["Within 1.5 eV of the Fermi level the density of states, per eV and atom and averaged over about 0.1 eV, is highest (0.61) at +1.15 eV. Within 1.5 eV of the Fermi level it is lowest (0.27) at −0.80 eV.", "The rest of the states lies in shells that aren't named, such as most elements' outer s, or in no orbital, as between the atoms. At the Fermi level it is so large that the named shells are a poor description. Most metals' empty p shells aren't projected on, so their neighbours' counts and shares take in part of that weight."]}, "run_times": {"this_property": ["Our DFT code, r²SCAN single point with density of states (28 atoms, 6×6×6 k-mesh, 10×10×10 k-mesh for the density of states): 40 s on 16 vCPUs (AMD EPYC)."]}}